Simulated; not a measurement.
{"formula": "CsCu2Br2Cl", "space_group": "Cmcm", "property": "relaxed structure and formation energy", "method": {"name": "r²SCAN+rVV10", "program": "dft"}, "notes": ["The hull is built from a list of measured and predicted phases of these elements, in the same method. Most of those were relaxed by a learned potential and then loosely by DFT, which in a few left the potential's cell as it was.", "In our tests the cohesive energies of 22 transition metals missed by 0.4 eV per atom on average, and a compound carries its elements' errors in proportion.", "The formation energy is relative to bcc Cs, fcc Cu, solid Br₂ and Cl₂ molecules.", "Our list of phases has no other structure of this formula, so none was compared.", "r²SCAN binds monovalent Cu in halides too weakly against divalent Cu and the metal, by 0.3 to 0.5 eV for each Cu atom in our tests against measurement. So it makes the real CuCl, CuBr and CuI unstable, and halides with less Cu too stable.", "r²SCAN+rVV10 puts Cu's and Ag's filled d levels too high, so such a compound's gap is typically 1 to 2 eV too narrow, and can close."], "values": {"formation_energy_eV_per_atom": -1.015, "energy_above_hull_meV_per_atom": 21, "cohesive_energy_eV_per_atom": 3.23, "band_gap_eV": 1.95, "gap_is_direct": true, "least_direct_gap_eV": 1.95, "density_g_per_cm3": 4.7, "volume_Å3_per_atom": 26.8, "magnetic_order": "none", "dimensions_of_bonding": 3, "is_polar": false, "nearest_neighbours_Å": {"Cu–Cl": 2.4, "Cu–Br": 2.43, "Cs–Br": 3.58}, "neighbours": {"Cs": "8 Br (4 at 3.58, 2 at 3.65 and 2 at 4.09 Å) and 2 Cl at 3.72 Å", "Cu": "2 Cl at 2.40 Å, 2 Br at 2.43 Å and 3 Cu (1 at 2.62 and 2 at 2.79 Å) [CuCl₂Br₂ tetrahedron, angles 106 to 114°]", "Br": "2 Cu at 2.43 Å (70° apart) and 4 Cs (2 at 3.58, 1 at 3.65 and 1 at 4.09 Å)", "Cl": "4 Cu at 2.40 Å and 2 Cs at 3.72 Å"}, "lowest_mixture_of_other_formulas": [{"formula": "CsCu2Br4", "space_group": "I4/m", "share_of_atoms": 0.444, "formation_energy_eV_per_atom": -0.904, "structure_is_from": "Alexandria"}, {"formula": "CsCu2Cl3", "space_group": "P-1", "share_of_atoms": 0.333, "formation_energy_eV_per_atom": -1.24, "structure_is_by_analogy": true}, {"formula": "Cs3Cu2Br5", "space_group": "Pnma", "share_of_atoms": 0.159, "formation_energy_eV_per_atom": -1.389, "structure_is_from": "the Materials Project"}, {"formula": "Cu", "share_of_atoms": 0.064}], "energy_above_that_mixture_meV_per_atom": 21}, "structure": {"cell": {"a": 9.703, "b": 11.875, "c": 5.582}, "sites": [["Cs", "4c", 0, 0.1705, 0.25], ["Cu", "8e", 0.3648, 0, 0], ["Br", "8g", 0.2232, 0.8782, 0.25], ["Cl", "4c", 0, 0.6224, 0.25]], "relaxed_in": "r²SCAN+rVV10", "before_relaxation": {"source": "a calculated one from the Open Quantum Materials Database", "space_group": "Cmcm", "cell": {"a": 9.887, "b": 12.642, "c": 5.624}, "sites": [["Cs", "4c", 0, 0.1803, 0.25], ["Cu", "8e", 0.3515, 0, 0], ["Br", "8g", 0.2217, 0.8797, 0.25], ["Cl", "4c", 0, 0.6083, 0.25]]}}, "notes_on_the_results": {"notes": ["DFT reaches this structure both by itself and after a learned potential has taken the relaxation's first steps. No distortion of lower symmetry was looked for, except any that an order of spins or orbitals brings, so the crystal may be unstable against one.", "Through its 2 Br and 2 Cl, Cu shares edges with 3 Cu, and corners with 2 Cu (Cu–Cl–Cu 106°). That count leaves out Cs.", "The CsCu₂Cl₃ in the mixture lies 31 meV per atom below a measured form, which is in space group Cmcm (COD 7246301).", "No moments survive from a start with parallel spins.", "The band gap is direct, at Γ."], "on_the_method": {"known_error": "On compounds with a large volume per atom in our tests, it missed measured formation enthalpies by 0.06 eV per atom and volumes by 1.7% on average. Its competing phases and elements may have used any of our builds. Put on one zero, their energies agreed within 0.13 meV per atom in nine of ten, but about one magnetic run in fifty ended in another state."}}, "run_times": {"relaxation_and_ground_state": ["The learned potential PET-MAD, first guess at the structure, which DFT may not use (12 atoms): 9 s on 4 vCPUs (AMD EPYC).", "r²SCAN+rVV10 single point, 3 runs (12 atoms): from 26 s (32 k-points, spin-polarised) to 33 s (120 k-points) on 4 vCPUs (Intel Xeon), summing to 85 s.", "r²SCAN+rVV10 relaxation, 3 runs (12 atoms): from 14 s (24 k-points, 2 steps) to 36 s (32 k-points, 7 steps) on 4 vCPUs (Intel Xeon), summing to 83 s.", "r²SCAN+rVV10 single point with band energies (12 atoms, 32 k-points, bands at 55 k-points): 7 s on 16 vCPUs (Intel Xeon).", "r²SCAN+rVV10 single point with band energies (12 atoms, 32 k-points, bands at 4 k-points): 14 s on 4 vCPUs (Intel Xeon).", "Together these used 15 vCPU-minutes."]}}